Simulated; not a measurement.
{"formula": "TiVN2", "space_group": "P4/mmm", "property": "phonon-limited electrical resistivity", "method": {"name": "An attempt at harmonic phonons and their coupling to each spin's electrons by linear response in PBEsol, without spin–orbit coupling", "program": "dft", "known_error": "It leaves out magnons and disorder of the spins, and in our tests it gave 0.24 to 0.79 times the measured resistivities of seven magnets that are ordered at 300 K, and Fe's current a polarisation of 21%, against 77% measured in a film (arXiv:2412.20531)."}, "notes": ["It's in PBEsol since the DFT code's linear response in r²SCAN doesn't take magnets.", "The remaining notes are on the crystal's structure and ground state.", "r²SCAN can give a metal moments that are too large, or that the real one lacks, and can choose the wrong order."], "caution": "Some of these results are doubtful; see the notes after them.", "structure": {"cell": {"a": 2.975, "c": 4.195}, "sites": [["Ti", "1a", 0, 0, 0], ["V", "1d", 0.5, 0.5, 0.5], ["N", "1b", 0, 0, 0.5], ["N", "1c", 0.5, 0.5, 0]], "relaxed_in": "r²SCAN", "starting_structure": "an ordered model of a disordered alloy, made by putting other elements into a structure from the Materials Project or the Crystallography Open Database and relaxing it with the learned potential PET-OMat"}, "values": {"resistivity_300K_microohm_cm": null}, "ground_state": {"method": "r²SCAN", "program": "dft", "energy_above_hull_meV_per_atom": 25, "magnetic_order": "antiferromagnetic"}, "notes_on_the_results": {"notes": ["No value is given. PBEsol loses or turns 61% of its moments, so the response would be of another state than the ground state's. Either state may be the real one.", "In PBEsol it has an imaginary harmonic phonon, of 11.3i meV at q = (0.25, 0, 0.25) in the reciprocal axes of the cell that is given, as folded into the magnetic cell's zone. In this magnetic order the crystal may distort, or be held by its atoms' own motion, or the functional may be wrong. In that phonon, V has 75% of the atoms' mean square displacement and N 24%. That displacement is 99% in the plane of a and b. Of the mean square motion between V and its nearest neighbours (N), 14% is along the bonds and the rest across them. The run stops at the first phonon past about 2.5i meV, so any that it hadn't reached may be more strongly imaginary.", "The run wasn't on the structure given, but on the one to which it relaxes again in PBEsol.", "The remaining notes are on the crystal's structure and ground state.", "In its magnetic order, a distortion strains the crystal by up to 0.3%, which is averaged out in the structure that is given."]}, "run_times": {"this_property": ["PBEsol single point, 2 runs (8 atoms, spin-polarised): 5 s (120 k-points) and 15 s (1,152 k-points) on 4 vCPUs (AMD EPYC).", "PBEsol relaxation (8 atoms, 540 k-points, spin-polarised, 6 steps): 7 s on 16 vCPUs (AMD EPYC).", "PBEsol DFPT electron–phonon coupling with its ground state and Boltzmann resistivity, stopped early after an imaginary phonon (8 atoms, 432 k-points, 16-point q-mesh, spin-polarised): 9.7 min on 60 vCPUs (Intel Xeon).", "Together these used 9.7 vCPU-hours."]}}